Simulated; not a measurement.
{"step": "PF* → F* + P*", "face": "CoSi₂(111)", "about": "Part of a network of reactions for the thermal atomic layer deposition of CoSi2 on itself. The slab was cut from the crystal at rev-vdW-DF2's lattice (a = 5.349 Å), and is 10.7 Å thick, with its lowest 50% of atoms held and Si outermost. In rev-vdW-DF2 it had the lowest surface energy of 18 endings of 9 low-index faces that aren't polar, each in its smallest cell, at chemical potentials midway between those of the film's equilibria with its two neighbouring solids. In rev-vdW-DF2's tests of this slab with Cl, CO and an adatom, a finer k-mesh than the energies' moved an energy of adsorption by up to 0.02 eV (1.6%), a wider cell (where the site was the same) by 0.01 eV (1.2%), and more held layers by 0.09 eV (7.5%), where the percentages are of those energies' mean size.", "method": "Plane-wave PAW DFT in our DFT code. rev-vdW-DF2 made the structures and vibrations, from starts that learned potentials proposed, and r²SCAN+rVV10, optB88-vdW and RPBE are single points on those structures. optB88-vdW is close kin to rev-vdW-DF2, so their agreement shows little, and RPBE has no dispersion, so it binds large fragments too weakly. A star marks what is adsorbed. Each fragment is alone in its cell on a clean face, where a film that grows is crowded and rough. Energies are electronic, with no zero-point energy unless they say so. The slab is Co36Si72, with its lowest 54 atoms held, in a cell of 1.12 nm² by 27.5 Å, with a dipole correction. Its k-mesh is 2×2 shifted for structures and 3×3 shifted for energies, which are extrapolated from a Gaussian smearing of 0.2 eV. Each energy had a search for lower electronic states. rev-vdW-DF2's also tested for a magnet, and the other methods have spin only where it found one. Wavenumbers are with the slab held still, so by the reduced mass the stretch of a bond to one of its atoms is too low, by up to about half where that atom is much the lighter. Reactants and products are each at their lowest found, and apart, from runs that aren't among those timed here. Atoms count as bonded within 1.22 times the sum of their covalent radii plus 0.1 Å, and hollows of different stacking aren't told apart.", "search": "The learned potential PET-MAD began 18 scans and 40 guesses with the bonds half made, and refined the lowest, which it also tried at 24 other places. Another learned potential climbed from 32 copies of the lowest tops. DFT tried 1 of the lowest paths, and a lower one may exist. Moves between sites and conformers are taken to be faster than the step. One calculator jumped between all these structures, which is the likely cause of any warning on its trajectory's energy.", "known_errors": ["Against 15 barriers of small molecules on Ru, Rh, Ir and NiAl, derived from measurements (three are those of functionals that match molecular beams, one of them RPBE), the mean absolute error was 0.41 eV (46% of the mean size) in rev-vdW-DF2, 0.50 (55%) in r²SCAN+rVV10, 0.35 (39%) in optB88-vdW and 0.16 (18%) in RPBE. On average rev-vdW-DF2 put the 7 from the gas 0.56 eV (77%) too low, the 5 splittings on the surface 0.29 eV (31%) too low and the 3 recombinations 0.28 eV (22%) too high. In rev-vdW-DF2, 29 differences between them of over 0.2 eV (0.87 on average) were 58% off, and 86% had the right sign. So rev-vdW-DF2 missed our pass mark (0.2 eV and 25%, with differences under 50% off and 85% right in sign). RPBE met it. Trends between faces are barely tested. No measured case had a halogen, a precursor or a large ligand, or was on Mo or a silicide.", "A random 162 steps were searched again on PET-MAD alone, about three times as hard and from another seed. In rev-vdW-DF2 its top was over 0.1 eV lower (about 14% of a typical barrier) in 24, and that much higher in 11. Only 10 of the lower ones were converged saddles that lead to the products, and those were at most 0.5 eV lower.", "As a test of the program alone, VASP made r²SCAN+rVV10 single points on the same structures for 1099 steps of smaller fragments without spin. Its barriers differed from our DFT code's by a mean 0.004 eV (0.6% of their mean size), and by at most 0.03."], "outcome": "The top is a saddle that was converged on DFT's forces, with a negative curvature along its mode. DFT relaxations from its two sides gave the structures before and after it. Those could stop at 0.05 eV/Å, so either may be a shelf and no true minimum.", "top_above_the_reactants_eV": {"rev-vdW-DF2": 0.34, "r²SCAN+rVV10": 0.44, "optB88-vdW": 0.33, "RPBE": 0.41, "range": "0.11 eV, 29% of their mean size (0.11 eV without RPBE)"}, "reaction_energy_eV": {"rev-vdW-DF2": -0.67, "r²SCAN+rVV10": -0.68, "optB88-vdW": -0.74, "RPBE": -0.65, "range": "0.09 eV, 13% of their mean size (0.07 eV without RPBE)", "signs": "agree"}, "rates": {"about": "By transition-state theory, at kT/h over the highest in free energy of the top and the two sides, with no tunnelling, diffusion or count of equivalent paths. Where two fragments meet, a constant is per site, and is to be multiplied by both coverages. The adsorbate's atoms vibrate harmonically on a rigid slab, with imaginary modes and those under 50 cm⁻¹ raised to that, which understates the entropy of what is loosely bound.", "°C": [200, 300, 400], "forward": {"rev-vdW-DF2_zero_point_change_to_the_top_eV": -0.03, "rev-vdW-DF2_prefactor_over_the_top_at_300_°C_per_s": "3.2e+12", "log10_rate_constant_per_s": {"rev-vdW-DF2": [9.1, 9.7, 10.2], "r²SCAN+rVV10": [8.0, 8.8, 9.4], "optB88-vdW": [9.2, 9.8, 10.2], "RPBE": [8.4, 9.1, 9.7], "range": [1.2, 1.0, 0.8], "range_without_RPBE": [1.2, 1.0, 0.8]}}, "backward": {"rev-vdW-DF2_zero_point_change_to_the_top_eV": -0.02, "rev-vdW-DF2_prefactor_over_the_top_at_300_°C_per_s": "5.4e+12", "log10_rate_constant_per_s": {"rev-vdW-DF2": [2.2, 4.0, 5.4], "r²SCAN+rVV10": [1.0, 3.1, 4.5], "optB88-vdW": [1.6, 3.5, 4.9], "RPBE": [1.6, 3.6, 5.0], "range": [1.2, 0.9, 0.9], "range_without_RPBE": [1.2, 0.9, 0.9]}}}, "in_rev-vdW-DF2": {"apart": {"PF*": "P to 1 Co and 2 Si", "F*": "F to 1 Si", "P*": "P to 1 Co and 3 Si"}, "along_the_path": {"before": {"eV_against_the_top_on_the_structures_mesh": -0.33, "parting_F1–P2_Å": 1.63, "bonded": "P to 1 Co and 2 Si"}, "top": {"eV_against_the_top_on_the_structures_mesh": 0.0, "parting_F1–P2_Å": 1.86, "bonded": "F to 1 Si; P to 1 Co and 2 Si"}, "after": {"eV_against_the_top_on_the_structures_mesh": -0.8, "parting_F1–P2_Å": 3.06, "bonded": "F to 1 Si; P to 1 Co and 2 Si"}}, "at_the_top": {"bonds_to_the_slab_Å": {"F1–Si(s)": [2.06], "P2–Co(s)": [2.19], "P2–Si(s)": [2.44, 2.44]}, "own_bonds_Å": {"F1–P2": 1.86}, "bader_charge_e": -0.68, "bader_charges_e": {"F1": -0.77, "P2": 0.09}, "work_function_eV": {"clean": 5.15, "with_it": 5.17}, "d_band_centre_of_the_bonded_atoms_when_clean_eV": -1.26, "largest_move_of_a_slab_atom_Å": 0.08, "wavenumbers_cm-1": "166i 80 166 218 294 389", "structure_Å": "F1 0.00 0.00 1.90; P2 0.00 -1.79 1.42; Si(s) 0.00 0.82 0.02; Co(s) 0.01 -1.37 -0.73; Si(s) -1.92 -2.46 0.07; Si(s) 1.92 -2.46 0.07"}}, "run_times": ["a search for a fragment's poses with the learned potential PET-MAD (110 atoms): 187 s on 16 vCPUs (AMD EPYC).", "a search for a step's saddles with the learned potential PET-MAD (110 atoms): 1,265 s on 16 vCPUs (AMD EPYC).", "rev-vdW-DF2 search for a saddle and its ends in our DFT code, with the learned potential PET-MAD choosing the steps (110 atoms): 698 s on 16 vCPUs (Intel Xeon).", "rev-vdW-DF2 relaxation of a slab in our DFT code (108 atoms): 32 s on 16 vCPUs (AMD EPYC).", "rev-vdW-DF2 single point on a slab in our DFT code, with a search for lower electronic states, 3 runs (108 to 110 atoms): 19 to 512 s each on 16 vCPUs (AMD EPYC).", "r²SCAN+rVV10 single point on a slab in our DFT code, with a search for lower electronic states, 2 runs (108 to 110 atoms): 115 to 146 s each on 16 vCPUs (AMD EPYC).", "optB88-vdW single point on a slab in our DFT code, with a search for lower electronic states, 2 runs (108 to 110 atoms): 45 to 49 s each on 16 vCPUs (AMD EPYC).", "RPBE single point on a slab in our DFT code, with a search for lower electronic states, 2 runs (108 to 110 atoms): 34 to 94 s each on 16 vCPUs (AMD EPYC, Intel Xeon).", "searches for saddles and their ends with a learned potential, and not DFT (110 atoms): 10 s on one shared H100.", "rev-vdW-DF2 force constants of an adsorbate by finite differences in our DFT code (110 atoms): 325 s on 16 vCPUs (AMD EPYC)."]}